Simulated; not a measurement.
{"material": "amorphous SiO₂/largely crystalline HfO₂ with an oxide layer of 75% Sc and 25% Ge", "family": "dipole layers between amorphous silica and largely crystalline hafnia", "design": {"dopant": "Ge", "codopant": "Sc", "share": 75}, "added_cations_1e14_per_cm2": {"Ge": 1.81, "Sc": 5.44}, "method": "Learned potentials made this structure. NEP89 quenched the two films, and PET-MAD relaxed them, and then, with every mass set to 25 u, melted the middle of the stack at 5000 K, held it at 3200 K for 4.5 ps, cooled it to 1400 K in 9 ps and then to 100 K, and relaxed it. r²SCAN at 500 eV (PAW, Γ point, dipole correction) then relaxed it for up to 12 steps, towards 0.12 eV/Å. Atoms tagged 0 stayed where the potentials put them, and those tagged 2 moved as one body. The undoped stacks' and crystalline oxides' values were calculated beforehand in the DFT code, with the same PAW files. A threshold shift is the vacuum step of a blank, which is the same stack with a layer of HfO₂, less this stack's.", "check_against_measurements": "This method missed its check: for six elements, differences between mean shifts were 0.32 V off, where 0.25 was allowed and predicting no change gives 0.44. That supports a large change's direction, and not its size. The other quantities are unchecked. No measured shift was compared for Ge. Measured with Sc alone, in other stacks: −0.05 V for a whole film of its oxide, with fixed charge taken out (Adachi et al., ECS Transactions 11(4), 157, 2007).", "limits": "There is no silicon channel, gate metal or fixed charge, and the layer was put at the interface by hand. The potentials have no explicit long-range electrostatics. PET-MAD's energies favour large dipoles more than r²SCAN's do, so it probably exaggerates differences between layers. The slab's free faces can set its gap. The melt's height is fixed by an assumed volume for each oxide, which the added thickness mostly repeats.", "note": "This is one small glass. Its step scatters from glass to glass by 0.6 to 1.2 V, depending on the layer, so only the mean of many is a prediction. A state's shares are as the DFT code divides it among the atoms, and another division would give other shares.", "zero_of_the_shifts": "The blank only adds HfO₂ to HfO₂, which should shift nothing, yet its vacuum step lies 0.26 ± 0.05 V from that of the stack with no layer, for an unknown cause. So the zero of these shifts is unsure by about that much, and those from the blank were mostly more negative than the measured ones. This layer's mean shift is negative from the blank and positive from the stack with no layer, so the calculation doesn't show which way it moves a threshold.", "threshold_shift_of_all_cells_V": {"mean": -0.05, "standard_error": 0.074, "cells": 128, "mean_from_the_stack_with_no_layer": 0.215}, "r2SCAN": {"vacuum_step_hafnia_less_silica_eV": -1.289, "slab_gap_eV": 4.322, "highest_filled_state_shares": {"Si": 0.0, "O": 0.95, "Hf": 0.04, "Sc": 0.01, "Ge": 0.0}, "lowest_empty_state_shares": {"Si": 0.0, "O": 0.42, "Hf": 0.53, "Sc": 0.04, "Ge": 0.01}, "threshold_shift_V": -0.49, "largest_force_left_eV_per_angstrom": 0.084, "dopants": {"Ge": {"effective_coordination_number": 3.92, "oxygen_bond_angstrom": 1.754, "share_of_its_oxygens_on_Si": 0.38, "share_of_its_oxygens_on_Hf": 0.5}, "Sc": {"effective_coordination_number": 4.61, "oxygen_bond_angstrom": 2.044, "share_of_its_oxygens_on_Si": 0.32, "share_of_its_oxygens_on_Hf": 0.59}}, "Si_O_Si_bridges": 44, "oxygens_on_one_Si": 8, "O_O_bonds": 0}, "structure_from_the_learned_potentials": {"cell_angstrom": [10.5, 10.5, 29.0], "elements": "Si O O Si O O O O O O O O O O Si O O O O Si O Si O Si O O O Si O O Si O Si Si O O O O O Si O O Si Si Si Si Si O O O O O O Si Si O O O Si Si Si Si O O O O O O Si Si O O O O O Hf O O Hf Hf O O O Hf Hf O Hf O Hf O O Hf O O O O O O O O O O Hf Hf O Hf O Hf Hf Hf O O Hf O O O O O O O O Hf O O O O O O Hf O O Hf O Hf Hf O Hf O Hf Hf Hf O O O Sc O Sc O O O O O O Ge O Sc O Sc O O O Sc O Sc Ge", "tags": "011000001100101101111111010100100110011011101011111001101100001100000110122221121212221222111222221221211121111121112211121121211222111122212122111111111111111111111", "positions_angstrom": [[5.218, 5.362, 8.147], [1.228, 6.328, 11.895], [7.941, 3.967, 9.293], [4.324, 3.213, 6.258], [1.137, 1.319, 6.074], [6.629, 0.207, 6.276], [0.399, 10.289, 8.228], [4.559, 6.758, 7.588], [2.172, 4.65, 10.042], [2.656, 1.408, 12.745], [2.836, 3.386, 5.616], [2.194, 7.564, 6.804], [0.811, 8.079, 10.065], [7.838, 1.337, 8.394], [1.442, 3.293, 9.46], [9.627, 5.929, 10.197], [4.456, 1.588, 6.387], [9.099, 9.314, 9.973], [6.394, 6.925, 12.148], [8.994, 2.514, 12.536], [5.31, 5.05, 9.753], [4.461, 9.783, 9.608], [3.816, 0.319, 10.668], [6.41, 1.531, 13.829], [0.028, 6.51, 5.656], [7.423, 9.359, 12.029], [10.154, 7.907, 7.809], [0.039, 6.973, 10.986], [5.563, 3.87, 5.382], [4.366, 4.037, 7.681], [1.451, 2.32, 12.175], [4.326, 9.26, 6.436], [7.028, 4.199, 6.084], [9.338, 4.73, 9.178], [9.562, 7.693, 12.038], [3.38, 8.829, 8.8], [7.637, 2.713, 6.292], [5.383, 8.817, 10.525], [4.02, 2.954, 11.102], [1.472, 2.885, 6.353], [3.634, 5.675, 12.219], [5.129, 8.875, 13.264], [6.072, 8.457, 11.968], [0.607, 7.782, 6.486], [2.312, 5.075, 11.62], [0.201, 0.11, 6.607], [8.968, 9.184, 11.621], [6.109, 4.08, 12.16], [9.874, 10.168, 12.436], [0.036, 1.956, 12.904], [5.262, 1.278, 12.754], [1.792, 2.91, 7.944], [9.182, 0.542, 6.295], [5.445, 3.729, 10.748], [7.731, 2.393, 9.649], [9.522, 5.233, 7.705], [6.182, 2.423, 10.078], [1.511, 2.098, 10.563], [10.381, 8.952, 9.041], [7.81, 1.194, 6.792], [5.103, 0.162, 6.828], [3.623, 8.076, 7.375], [10.377, 3.566, 9.456], [8.706, 2.22, 10.962], [5.194, 0.178, 8.436], [0.514, 9.245, 5.772], [6.644, 5.122, 7.379], [0.252, 3.848, 5.88], [9.777, 5.136, 6.118], [3.981, 1.464, 11.78], [1.668, 3.882, 12.515], [8.309, 4.967, 5.396], [0.257, 9.884, 19.989], [5.382, 8.375, 21.793], [5.383, 5.656, 21.609], [1.885, 6.91, 23.19], [1.884, 5.657, 21.609], [6.766, 7.004, 19.155], [8.574, 3.372, 19.103], [5.38, 1.655, 23.182], [5.146, 9.733, 18.281], [3.63, 0.362, 23.547], [3.771, 1.548, 19.77], [7.131, 9.493, 22.079], [0.132, 4.248, 22.096], [1.879, 3.13, 21.8], [2.141, 9.412, 15.932], [7.128, 2.802, 23.616], [8.878, 1.655, 23.185], [8.881, 3.133, 21.804], [6.499, 0.24, 14.884], [0.576, 5.172, 18.056], [5.38, 1.957, 17.73], [7.13, 8.057, 23.613], [1.875, 0.406, 21.595], [8.885, 5.661, 21.615], [8.878, 0.408, 21.596], [1.883, 8.377, 21.792], [0.006, 4.03, 19.705], [0.129, 2.802, 23.618], [5.38, 0.404, 21.595], [3.911, 10.085, 15.464], [3.631, 4.245, 22.089], [2.046, 0.433, 19.465], [7.664, 10.437, 17.617], [3.703, 3.042, 18.314], [3.633, 8.058, 23.611], [2.108, 7.826, 19.187], [6.708, 8.658, 17.97], [7.278, 1.541, 16.556], [7.112, 4.483, 19.988], [4.831, 5.434, 15.131], [5.382, 6.909, 23.191], [0.598, 8.904, 14.659], [9.757, 1.622, 18.475], [3.246, 9.397, 20.021], [7.128, 0.36, 23.552], [3.635, 5.614, 23.564], [3.85, 6.884, 18.751], [6.128, 8.229, 16.061], [2.0, 1.854, 18.001], [3.632, 9.493, 22.075], [7.049, 9.694, 20.03], [2.775, 7.509, 15.244], [7.132, 5.614, 23.569], [5.074, 4.738, 17.685], [8.882, 8.38, 21.801], [0.389, 6.791, 19.627], [8.868, 0.026, 19.397], [5.382, 3.129, 21.797], [0.14, 5.614, 23.572], [1.878, 1.655, 23.183], [7.471, 1.722, 19.646], [5.632, 0.735, 19.456], [5.304, 5.627, 19.49], [9.113, 1.302, 15.682], [0.133, 9.495, 22.077], [0.127, 0.36, 23.552], [8.884, 6.912, 23.197], [8.852, 6.784, 19.642], [7.131, 4.247, 22.094], [9.034, 5.482, 18.2], [3.629, 2.803, 23.613], [0.136, 8.058, 23.611], [5.37, 5.62, 13.148], [7.87, 5.351, 15.286], [0.3, 1.99, 16.769], [1.22, 0.71, 15.528], [6.291, 2.681, 14.976], [2.42, 4.38, 17.366], [1.623, 6.805, 17.464], [1.866, 9.458, 17.925], [8.818, 8.506, 18.664], [5.362, 9.32, 14.942], [7.9, 1.553, 13.227], [1.278, 7.196, 13.958], [3.831, 4.242, 19.941], [10.182, 0.204, 14.297], [0.14, 5.899, 14.64], [9.07, 3.934, 13.308], [10.32, 3.944, 16.339], [6.319, 4.482, 16.053], [7.715, 3.315, 17.284], [3.468, 6.029, 16.679], [9.426, 4.722, 14.913]]}, "structure_after_r2SCAN": {"cell_angstrom": [10.5, 10.5, 29.0], "elements": "Si O O Si O O O O O O O O O O Si O O O O Si O Si O Si O O O Si O O Si O Si Si O O O O O Si O O Si Si Si Si Si O O O O O O Si Si O O O Si Si Si Si O O O O O O Si Si O O O O O Hf O O Hf Hf O O O Hf Hf O Hf O Hf O O Hf O O O O O O O O O O Hf Hf O Hf O Hf Hf Hf O O Hf O O O O O O O O Hf O O O O O O Hf O O Hf O Hf Hf O Hf O Hf Hf Hf O O O Sc O Sc O O O O O O Ge O Sc O Sc O O O Sc O Sc Ge", "tags": "011000001100101101111111010100100110011011101011111001101100001100000110122221121212221222111222221221211121111121112211121121211222111122212122111111111111111111111", "positions_angstrom": [[5.218, 5.362, 8.147], [1.222, 6.302, 11.895], [7.904, 4.002, 9.309], [4.324, 3.213, 6.258], [1.137, 1.319, 6.074], [6.629, 0.207, 6.276], [0.399, 10.289, 8.228], [4.559, 6.758, 7.588], [2.104, 4.645, 10.038], [2.579, 1.399, 12.709], [2.836, 3.386, 5.616], [2.194, 7.564, 6.804], [0.838, 8.096, 10.053], [7.838, 1.337, 8.394], [1.395, 3.284, 9.455], [9.627, 5.946, 10.184], [4.456, 1.588, 6.387], [9.047, 9.206, 9.929], [6.397, 6.86, 12.046], [8.868, 2.485, 12.455], [5.275, 5.065, 9.745], [4.451, 9.783, 9.585], [3.7, 0.274, 10.607], [6.285, 1.422, 13.705], [0.028, 6.51, 5.656], [7.416, 9.264, 12.051], [10.154, 7.907, 7.809], [0.081, 6.968, 10.947], [5.563, 3.87, 5.382], [4.366, 4.037, 7.681], [1.358, 2.32, 12.182], [4.326, 9.26, 6.436], [7.028, 4.199, 6.084], [9.312, 4.736, 9.177], [9.655, 7.712, 12.054], [3.38, 8.829, 8.8], [7.637, 2.713, 6.292], [5.438, 8.834, 10.435], [3.941, 2.929, 11.031], [1.472, 2.885, 6.353], [3.697, 5.592, 12.1], [4.987, 8.777, 13.068], [6.05, 8.386, 11.874], [0.607, 7.782, 6.486], [2.313, 5.049, 11.618], [0.201, 0.11, 6.607], [8.945, 9.159, 11.573], [6.05, 4.013, 12.126], [9.833, 10.235, 12.273], [-0.087, 2.007, 12.874], [5.205, 1.184, 12.57], [1.792, 2.91, 7.944], [9.182, 0.542, 6.295], [5.36, 3.724, 10.713], [7.654, 2.419, 9.604], [9.522, 5.233, 7.705], [6.096, 2.454, 9.973], [1.432, 2.098, 10.566], [10.381, 8.952, 9.041], [7.81, 1.194, 6.792], [5.103, 0.162, 6.828], [3.623, 8.076, 7.375], [10.326, 3.545, 9.431], [8.604, 2.166, 10.902], [5.194, 0.178, 8.436], [0.514, 9.245, 5.772], [6.644, 5.122, 7.379], [0.252, 3.848, 5.88], [9.777, 5.136, 6.118], [3.868, 1.438, 11.697], [1.64, 3.876, 12.526], [8.309, 4.967, 5.396], [-0.138, 9.629, 19.745], [4.938, 8.172, 21.557], [4.94, 5.453, 21.373], [1.442, 6.708, 22.954], [1.441, 5.454, 21.373], [6.339, 6.809, 18.904], [8.173, 3.215, 18.934], [4.936, 1.452, 22.946], [4.771, 9.601, 17.982], [3.187, 0.159, 23.311], [3.338, 1.394, 19.555], [6.688, 9.29, 21.843], [-0.311, 4.045, 21.86], [1.436, 2.927, 21.564], [1.818, 9.425, 15.716], [6.685, 2.6, 23.38], [8.435, 1.452, 22.949], [8.438, 2.931, 21.568], [6.287, 0.112, 14.737], [0.157, 5.066, 17.872], [4.964, 1.815, 17.514], [6.687, 7.854, 23.377], [1.432, 0.204, 21.36], [8.442, 5.458, 21.379], [8.435, 0.205, 21.36], [1.44, 8.174, 21.556], [-0.409, 3.88, 19.521], [-0.314, 2.599, 23.382], [4.937, 0.201, 21.359], [3.619, 10.021, 15.18], [3.188, 4.042, 21.853], [1.608, 0.294, 19.248], [7.381, 10.186, 17.343], [3.275, 2.897, 18.103], [3.19, 7.856, 23.375], [1.636, 7.713, 18.96], [6.334, 8.489, 17.743], [6.89, 1.396, 16.497], [6.665, 4.287, 19.771], [4.468, 5.33, 15.007], [4.939, 6.706, 22.956], [0.15, 8.922, 14.636], [9.405, 1.461, 18.349], [2.837, 9.258, 19.785], [6.685, 0.158, 23.316], [3.192, 5.411, 23.328], [3.4, 6.748, 18.56], [5.774, 8.082, 15.832], [1.596, 1.72, 17.81], [3.189, 9.291, 21.839], [6.617, 9.51, 19.785], [2.333, 7.488, 15.085], [6.689, 5.411, 23.333], [4.619, 4.575, 17.505], [8.439, 8.177, 21.565], [-0.052, 6.629, 19.425], [8.473, -0.181, 19.147], [4.939, 2.926, 21.561], [-0.304, 5.412, 23.336], [1.435, 1.452, 22.947], [7.028, 1.507, 19.274], [5.167, 0.545, 19.241], [4.846, 5.488, 19.28], [8.767, 1.236, 15.628], [-0.31, 9.292, 21.841], [-0.316, 0.158, 23.316], [8.441, 6.709, 22.961], [8.406, 6.597, 19.454], [6.688, 4.045, 21.858], [8.61, 5.313, 18.008], [3.186, 2.6, 23.377], [-0.307, 7.855, 23.375], [5.393, 5.583, 13.128], [7.338, 5.234, 14.963], [-0.072, 1.941, 16.599], [0.905, 0.733, 15.322], [6.036, 2.543, 14.847], [1.977, 4.248, 17.153], [1.192, 6.679, 17.269], [1.491, 9.358, 17.684], [8.412, 8.299, 18.476], [5.084, 9.244, 14.742], [7.817, 1.478, 13.182], [0.75, 7.223, 13.872], [3.381, 4.081, 19.726], [9.818, 0.202, 14.199], [-0.408, 5.984, 14.635], [8.848, 3.932, 13.152], [9.885, 3.878, 16.14], [5.906, 4.311, 15.933], [7.337, 3.215, 17.12], [3.044, 5.91, 16.465], [8.978, 4.695, 14.772]]}, "run_times": ["melt and quench of 2 cells with the learned potential PET-MAD, 64 runs (165 atoms): 1,991 to 5,880 s each on 4 vCPUs (AMD EPYC, Intel Xeon).", "r²SCAN relaxation, 128 runs (165 atoms): 129 to 1,307 s each on 16 vCPUs (AMD EPYC, Intel Xeon).", "HSE06 single point, 4 runs (165 atoms): 437 to 1,139 s each on 16 vCPUs (AMD EPYC, Intel Xeon)."]}